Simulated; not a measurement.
{"formula": "Y6P5Br", "space_group": "C2/m", "property": "electric field gradients and quadrupole couplings", "method": {"name": "r²SCAN", "program": "dft", "known_error": "In our tests on 74 crystals, 83 quadrupole couplings of various elements lay typically 10% from the measured ones, and within 25% four times in five, though small ones can be far off."}, "notes": ["The gradients are for atoms at rest. Vzz is the tensor's principal value of largest size. A coupling is the size of eQVzz/h, for the isotope's tabulated quadrupole moment Q (Stone, IAEA, INDC(NDS)-0833, 2021). A site's number counts its element's sites in the structure's order."], "caution": "Some of these results are doubtful; see the notes after them.", "structure": {"cell": {"a": 7, "b": 12.091, "c": 6.979, "beta": 109.51}, "sites": [["Y", "4i", 0.2333, 0, 0.761], ["Y", "8j", 0.2352, 0.1773, 0.2388], ["P", "2a", 0, 0, 0], ["P", "4g", 0, 0.3393, 0], ["P", "4h", 0, 0.1676, 0.5], ["Br", "2d", 0, 0.5, 0.5]], "relaxed_in": "r²SCAN", "starting_structure": "a calculated one from the Alexandria database"}, "values": {"sites": {"Y1": {"Vzz_1e21_V_per_m2": 5.63, "asymmetry": 0.1}, "Y2": {"Vzz_1e21_V_per_m2": 5.72, "asymmetry": 0.09}, "P1": {"Vzz_1e21_V_per_m2": -2.66, "asymmetry": 0.3}, "P2": {"Vzz_1e21_V_per_m2": 1.45, "asymmetry": 0.09}, "P3": {"Vzz_1e21_V_per_m2": -0.51, "asymmetry": 0.21}, "Br": {"Vzz_1e21_V_per_m2": -0.79, "asymmetry": 0.55, "Vzz_axis": "at 29° to its shortest bond (to Y)", "isotope": "79Br", "quadrupole_coupling_size_MHz": 5.87, "highest_NQR_line_MHz": 3.08}}}, "ground_state": {"method": "r²SCAN", "program": "dft", "energy_above_hull_meV_per_atom": 0, "magnetic_order": "none"}, "notes_on_the_results": {"notes": ["At Br, a coarser mesh of k-points changes the gradient by 8%.", "By Löwdin's projections, Br's p orbital along the axis of Vzz holds 1.77 electrons, and the two across it 1.77 each on average. These counts move charge from anions to cations, so they compare only between sites with like neighbours, and to about 0.03 electron. In our tests an imbalance of under 0.2 electron followed the gradient poorly.", "At Y1, Y2, P1, P2 and P3, a coarser mesh of k-points may change the gradient by up to a quarter, or by 0.04 × 10²¹ V/m² where it is small."]}, "run_times": {"this_property": ["r²SCAN single point with electric field gradients, 2 runs (12 atoms): 15 s (288 k-points) and 34 s (9×9×9 k-mesh) on 16 vCPUs (Intel Xeon).", "r²SCAN single point (12 atoms, 288 k-points): 17 s on 16 vCPUs (Intel Xeon).", "Together these used 18 vCPU-minutes."]}}